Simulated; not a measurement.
{"formula": "RbTl3F6", "space_group": "P2_1/c", "property": "electric field gradients and quadrupole couplings", "method": {"name": "r²SCAN", "program": "dft", "known_error": "In our tests on 74 crystals, 83 quadrupole couplings of various elements lay typically 10% from the measured ones, and within 25% four times in five, though small ones can be far off."}, "notes": ["The gradients are for atoms at rest. Vzz is the tensor's principal value of largest size. A coupling is the size of eQVzz/h, for the isotope's tabulated quadrupole moment Q (Stone, IAEA, INDC(NDS)-0833, 2021). A site's number counts its element's sites in the structure's order.", "Spin–orbit coupling is left out, which can move the gradients at and beside Tl. In our tests it moved some heavy elements' by next to nothing, and Bi's in Bi₂Se₃ by over half.", "We haven't compared a gradient at Tl1 and Tl2 with measurement, so the known error doesn't cover it.", "The remaining notes are on the crystal's structure and ground state.", "The gap of a halide in r²SCAN is typically 25 to 35% too narrow, by our tests."], "caution": "Some of these results are doubtful; see the notes after them.", "values": {"sites": {"Rb": {"Vzz_1e21_V_per_m2": -5.63, "asymmetry": 0.24, "Vzz_axis": "at 39° to its shortest bond (to F)", "isotope": "87Rb", "quadrupole_coupling_size_MHz": 18.2, "highest_NQR_line_MHz": 9.18}, "Tl1": {"Vzz_1e21_V_per_m2": 7.09, "asymmetry": 0.87}, "Tl2": {"Vzz_1e21_V_per_m2": 2.44, "asymmetry": 0.72}, "F1": {"Vzz_1e21_V_per_m2": 7.71, "asymmetry": 0.21}, "F2": {"Vzz_1e21_V_per_m2": 9.46, "asymmetry": 0.17}, "F3": {"Vzz_1e21_V_per_m2": 8.36, "asymmetry": 0.23}}}, "structure": {"cell": {"a": 6.243, "b": 7.052, "c": 11.158, "beta": 123.44}, "sites": [["Rb", "2a", 0, 0, 0], ["Tl", "2d", 0.5, 0, 0.5], ["Tl", "4e", 0.2199, 0.0453, 0.7317], ["F", "4e", 0.1797, 0.1509, 0.4859], ["F", "4e", 0.242, 0.7413, 0.9163], ["F", "4e", 0.3807, 0.0809, 0.283]], "relaxed_in": "r²SCAN", "starting_structure": "a calculated one from the Alexandria database"}, "ground_state": {"method": "r²SCAN", "program": "dft", "energy_above_hull_meV_per_atom": 8, "magnetic_order": "none"}, "notes_on_the_results": {"notes": ["Where the asymmetry is near 1, Vzz's sign and axis say little."]}, "run_times": {"this_property": ["r²SCAN single point with electric field gradients (20 atoms, 96 k-points): 12 s on 16 vCPUs (Intel Xeon)."]}}